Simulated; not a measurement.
{"formula": "Zn3As2", "space_group": "P4_2/nmc", "property": "the band gap as a Kohn–Sham gap plus an explicit derivative discontinuity", "method": {"name": "the GLLB-SC potential, starting from the crystal as relaxed in r²SCAN", "program": "GPAW 26.7.0", "run_in": "GLLB-SC", "in_general": "Kuisma and colleagues' potential (2010) models exact exchange, and jumps when an electron is added. It runs self-consistently on the ground state's structure, in any antiferromagnetic order, without spin–orbit coupling. Against measured gaps (Tran and Blaha's list, 2017), at measured cells, ours err by 0.35 eV without bias for 29 common s–p semiconductors. They average 0.8 eV too high for 19 wide-gap insulators, and 0.9 too low for four copper(I) compounds. GPAW gives the levels and the discontinuity, and our own scripts find the band edges. Any check in JDFTx uses pseudopotentials from an atomic solver of our own, since it can't read GPAW's files."}, "structure": {"origin_choice": 2, "cell": {"a": 8.316, "c": 11.736}, "sites": [["Zn", "8g", 0.25, 0.0302, 0.136], ["Zn", "8g", 0.25, 0.5029, 0.3951], ["Zn", "8g", 0.25, 0.5285, 0.8607], ["As", "4c", 0.75, 0.25, 0.0022], ["As", "4d", 0.25, 0.25, 0.4962], ["As", "8f", 0.002, 0.998, 0.25]], "relaxed_in": "r²SCAN", "starting_structure": "a calculated one from the Materials Project"}, "values": {"band_gap_in_GLLB-SC_in_eV": 0, "excess_of_the_least_direct_gap_over_the_band_gap_in_GLLB-SC_in_eV": null}, "notes_on_the_results": {"notes": ["Band gap in GLLB-SC, by GPAW, on the structure that r²SCAN gave: none, or under 0.05 eV, as the valence and conduction bands touch or nearly do. The valence bands' top is at Γ, and the conduction bands' bottom at a point near k = (0, 0, 0.08). The bands cross or nearly do, for instance at a point near k = (0, 0, 0.08). Here k is in the reciprocal axes of the conventional cell.", "With no gap between the Kohn–Sham levels, there is no derivative discontinuity to add.", "Band gap in r²SCAN itself, by our DFT code in the ground state: 0.22 eV, direct, at Γ."]}, "run_times": {"this_calculation": ["GPAW, GLLB-SC ground state and band-edge search (40 atoms, 36 k-points): 39 min on 16 vCPUs (AMD EPYC)."]}}